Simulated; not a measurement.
{"formula": "V2O5", "space_group": "Cc", "property": "refractive index and optical absorption", "method": {"name": "r²SCAN by independent particles, moved to HSE06's gap, without excitons, local fields, phonons or spin–orbit coupling", "program": "dft", "known_error": "In our tests on 54 crystals with direct gaps over 1.2 eV, it missed the refractive index measured below the gap by 3% on average, while Abbe numbers were about a quarter too high, and absorption near the edge was often only half the measured."}, "notes": ["The onsets share the error of HSE06's gap. In our tests on 25 oxides of early transition metals to which it gave 2 to 4 eV, HSE06 missed the measured gap, mostly an edge of absorption, by 0.4 eV on average, and was usually too wide.", "The remaining notes are on the crystal's structure and ground state.", "The gap in r²SCAN is typically 20 to 30% too narrow, by our tests."], "caution": "The crystal's structure or ground state is in some doubt; see the notes after the results.", "values": {"refractive_index_at_long_wavelengths": 2.26, "electronic_permittivity": 5.11, "refractive_index_at_589_nm": 2.4, "refractive_index_at_589_nm_by_polarisation": {"at 56° from a": 2.33, "along b": 2.38, "at 30° from c": 2.49}, "birefringence_at_long_wavelengths": 0.1, "birefringence_at_589_nm": 0.162, "abbe_number": 11, "onset_of_direct_absorption_at_1_per_μm_eV": 3.25, "onset_above_band_gap_eV": 0.28, "onset_of_direct_absorption_at_10_per_μm_eV": 3.61, "direct_absorption_at_589_nm_per_μm": 0, "efficiency_of_an_ideal_solar_cell_0.5_μm_thick_by_direct_absorption_percent": 2.3}, "measured": ["Measured on V2O5 (Pmmn): electronic permittivity 4.", "Measured on V2O5 (Pmmn): refractive index 2.42."], "structure": {"cell": {"a": 7.603, "b": 7.31, "c": 7.568, "beta": 116.41}, "sites": [["V", "4a", 0, 0.1266, 0], ["V", "4a", 0.2024, 0.2708, 0.7061], ["O", "4a", 0.1191, 0.2632, 0.9038], ["O", "4a", 0.1623, -0.0197, 0.1732], ["O", "4a", 0.3306, 0.5039, 0.3222], ["O", "4a", 0.3906, 0.245, 0.6119], ["O", "4a", 0.5167, 0.1575, 0.0203]], "relaxed_in": "r²SCAN", "starting_structure": "a calculated one from the Open Quantum Materials Database"}, "ground_state": {"method": "r²SCAN", "program": "dft", "energy_above_hull_meV_per_atom": 15, "magnetic_order": "none"}, "notes_on_the_results": {"notes": ["Every transition is moved up by 1.10 eV, which makes the least direct gap 3.20 eV, as in HSE06. The band gap in HSE06 is 2.98 eV, and without phonons nothing is absorbed between the two.", "The transition across r²SCAN's least direct gap, at Γ, is weak: its Kane energy 2|p|²/m is 0.17 eV, as a mean over polarisations. The first transition at that point whose mean Kane energy is 1 eV or more lies 2.06 eV higher.", "Some polarisation reaches 1 per μm at 3.20 eV, and at 3.36 eV all of them do, a spread of 0.16 eV. The first polarisation lies along b and the last at 55° from a, 90° apart.", "Up to 10 eV, the mean ε₂, smoothed, has peaks of 6.2 at 4.0 eV, 6.6 at 4.9 eV and 5.0 at 8.8 eV.", "Sunlight (AM1.5G) offers 2.0 mA/cm² above the band gap of 2.98 eV, of which a film 500 nm thick on a mirror, with no reflection at its front, absorbs 1.0 by direct transitions. With only the radiative loss of a perfect absorber with that gap, a film's efficiency would be 2.3%.", "The remaining notes are on the crystal's structure and ground state.", "The crystal lies 15 meV per atom above another structure of this formula, one from our own calculations in space group P4/n."]}, "run_times": {"this_property": ["HSE06 single point with band energies (14 atoms, 63 k-points, bands at 6 k-points): 23 s on 16 vCPUs (AMD EPYC).", "r²SCAN single point with independent-particle optics, 2 runs (14 atoms, 96 k-points): 24 s (1 k-point for the optics, 41 empty bands) and 3.2 min (62 empty bands) on 4 vCPUs (AMD EPYC).", "Together these used 21 vCPU-minutes."]}}